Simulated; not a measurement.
{"formula": "Mg5MnSe6", "space_group": "C2/m", "property": "infrared spectrum", "method": {"name": "r²SCAN, from the harmonic vibrations at Γ and the Born charges, with those charges from Berry phases, and with the electronic permittivity in PBEsol+U (U = 3.9 eV on Mn)", "program": "dft", "known_error": "In our tests of r²SCAN on 200 measured infrared and Raman lines of 41 crystals, half of the frequencies were within 1.6% and nine in ten within 7%, soft ones worst, but no intensity was compared with a measurement; none of those tests was on a magnet."}, "notes": ["By symmetry, the optical modes are 7Ag + 8Bg, seen in Raman spectra alone; and 7Au + 11Bu, seen in infrared spectra alone.", "Only a few kinds of bond are examined in naming a mode's motion, so it may also stretch others.", "The magnetic order has less symmetry than the atoms, and the modes are averaged over its domains, so any splitting that it causes is left out.", "The lines are at their harmonic, transverse frequencies. Stability away from Γ wasn't calculated. Intensities are areas, averaged over directions and for a mole of the formula as it's written. A relative one has the largest as 100, and is null where symmetry forbids the line. Brackets give the direction of the field that is absorbed. Only the main shares of the kinetic energy are given.", "The remaining notes are on the crystal's structure and ground state.", "r²SCAN can choose the wrong magnetic order, or give one to a crystal that really has none."], "caution": "Some of these results are doubtful; see the notes after them.", "structure": {"cell": {"a": 6.698, "b": 11.601, "c": 6.698, "beta": 109.46}, "sites": [["Mg", "2a", 0, 0, 0], ["Mg", "4g", 0, 0.3337, 0], ["Mg", "4h", 0, 0.1668, 0.5], ["Mn", "2d", 0, 0.5, 0.5], ["Se", "4i", 0.2504, 0, 0.7493], ["Se", "8j", 0.2495, 0.3336, 0.7495]], "relaxed_in": "r²SCAN", "starting_structure": "a calculated one from the Alexandria database"}, "values": {"infrared_active_lines": 18, "strongest_line_cm-1": 183, "its_intensity_km_per_mol": 1187, "total_intensity_km_per_mol": 5356, "highest_polar_longitudinal_frequency_cm-1": 320, "lines": [{"frequency_cm-1": 100, "symmetry": "Bg", "relative_intensity": null, "raman_active": true, "kinetic_energy": "Se 100%"}, {"frequency_cm-1": 101, "symmetry": "Ag", "relative_intensity": null, "raman_active": true, "kinetic_energy": "Se 100%"}, {"frequency_cm-1": 103, "symmetry": "Bu (⊥ b)", "relative_intensity": 2, "raman_active": false, "kinetic_energy": "Se 52%, Mn 41%"}, {"frequency_cm-1": 107, "symmetry": "Bu (⊥ b)", "relative_intensity": 3, "raman_active": false, "kinetic_energy": "Mn 45%, Se 44%"}, {"frequency_cm-1": 108, "symmetry": "Au (∥ b)", "relative_intensity": 3, "raman_active": false, "kinetic_energy": "Se 47%, Mn 43%"}, {"frequency_cm-1": 108, "symmetry": "Bg", "relative_intensity": null, "raman_active": true, "kinetic_energy": "Se 92%"}, {"frequency_cm-1": 117, "symmetry": "Ag", "relative_intensity": null, "raman_active": true, "kinetic_energy": "Se 87%"}, {"frequency_cm-1": 119, "symmetry": "Bu (⊥ b)", "relative_intensity": 3, "raman_active": false, "kinetic_energy": "Se 63%, Mn 23%"}, {"frequency_cm-1": 124, "symmetry": "Bg", "relative_intensity": null, "raman_active": true, "kinetic_energy": "Se 68%, Mg 32%"}, {"frequency_cm-1": 128, "symmetry": "Bg", "relative_intensity": null, "raman_active": true, "kinetic_energy": "Se 76%, Mg 24%"}, {"frequency_cm-1": 131, "symmetry": "Au (∥ b)", "relative_intensity": 10, "raman_active": false, "kinetic_energy": "Se 70%, Mn 28%", "motion": "stretches Mn–Se"}, {"frequency_cm-1": 138, "symmetry": "Bu (⊥ b)", "relative_intensity": 22, "raman_active": false, "kinetic_energy": "Se 55%, Mn 33%", "motion": "stretches Mn–Se"}, {"frequency_cm-1": 144, "symmetry": "Ag", "relative_intensity": null, "raman_active": true, "kinetic_energy": "Se 79%, Mg 21%"}, {"frequency_cm-1": 150, "symmetry": "Bu (⊥ b)", "relative_intensity": 34, "raman_active": false, "kinetic_energy": "Se 58%, Mn 28%", "motion": "stretches Mn–Se"}, {"frequency_cm-1": 155, "symmetry": "Au (∥ b)", "relative_intensity": 21, "raman_active": false, "kinetic_energy": "Se 66%, Mg 21%"}, {"frequency_cm-1": 158, "symmetry": "Au (∥ b)", "relative_intensity": 6, "raman_active": false, "kinetic_energy": "Se 95%"}, {"frequency_cm-1": 159, "symmetry": "Ag", "relative_intensity": null, "raman_active": true, "kinetic_energy": "Se 98%"}, {"frequency_cm-1": 178, "symmetry": "Ag", "relative_intensity": null, "raman_active": true, "kinetic_energy": "Se 100%"}, {"frequency_cm-1": 183, "symmetry": "Bg", "relative_intensity": null, "raman_active": true, "kinetic_energy": "Mg 92%", "motion": "stretches Mg–Se"}, {"frequency_cm-1": 183, "symmetry": "Bu (⊥ b)", "relative_intensity": 100, "raman_active": false, "kinetic_energy": "Mg 85%, Se 15%", "motion": "stretches Mg–Se"}, {"frequency_cm-1": 183, "symmetry": "Au (∥ b)", "relative_intensity": 80, "raman_active": false, "kinetic_energy": "Mg 88%", "motion": "stretches Mg–Se"}, {"frequency_cm-1": 183, "symmetry": "Bu (⊥ b)", "relative_intensity": 67, "raman_active": false, "kinetic_energy": "Mg 86%", "motion": "stretches Mg–Se"}, {"frequency_cm-1": 188, "symmetry": "Bu (⊥ b)", "relative_intensity": 46, "raman_active": false, "kinetic_energy": "Mg 78%, Se 21%", "motion": "stretches Mg–Se"}, {"frequency_cm-1": 193, "symmetry": "Bg", "relative_intensity": null, "raman_active": true, "kinetic_energy": "Mg 77%, Se 23%", "motion": "stretches Mg–Se"}, {"frequency_cm-1": 198, "symmetry": "Au (∥ b)", "relative_intensity": 26, "raman_active": false, "kinetic_energy": "Mg 66%, Se 32%", "motion": "stretches Mg–Se"}, {"frequency_cm-1": 200, "symmetry": "Bu (⊥ b)", "relative_intensity": 16, "raman_active": false, "kinetic_energy": "Mg 69%, Se 29%", "motion": "stretches Mg–Se"}, {"frequency_cm-1": 207, "symmetry": "Ag", "relative_intensity": null, "raman_active": true, "kinetic_energy": "Mg 65%, Se 35%", "motion": "stretches Mg–Se"}, {"frequency_cm-1": 209, "symmetry": "Bg", "relative_intensity": null, "raman_active": true, "kinetic_energy": "Mg 68%, Se 32%", "motion": "stretches Mg–Se"}, {"frequency_cm-1": 225, "symmetry": "Bu (⊥ b)", "relative_intensity": 5, "raman_active": false, "kinetic_energy": "Mg 92%", "motion": "stretches Mg–Se"}, {"frequency_cm-1": 229, "symmetry": "Au (∥ b)", "relative_intensity": 4, "raman_active": false, "kinetic_energy": "Mg 90%", "motion": "stretches Mg–Se"}, {"frequency_cm-1": 237, "symmetry": "Bg", "relative_intensity": null, "raman_active": true, "kinetic_energy": "Mg 99%", "motion": "stretches Mg–Se"}, {"frequency_cm-1": 241, "symmetry": "Ag", "relative_intensity": null, "raman_active": true, "kinetic_energy": "Mg 98%", "motion": "stretches Mg–Se"}, {"frequency_cm-1": 314, "symmetry": "Bu (⊥ b)", "relative_intensity": 3, "raman_active": false, "kinetic_energy": "Mg 94%", "motion": "stretches Mg–Se"}]}, "ground_state": {"method": "r²SCAN", "program": "dft", "energy_above_hull_meV_per_atom": 20, "magnetic_order": "antiferromagnetic"}, "notes_on_the_results": {"notes": ["Those differ slightly, which adds to the error of any difference between the runs, and can by itself fail a check.", "HSE06 gave no electronic permittivity. The response to a field didn't converge with the k-points of our usual mesh, and no finer one was run. So PBEsol stood in for HSE06, with a U of 3.9 eV on Mn. In our tests PBEsol+U's value was 8 to 34% above HSE06's in seven magnets, and 81% in one with a narrow gap, so it doesn't compare well with another crystal's in HSE06.", "The second strongest line, at 183 cm⁻¹, is 80% as strong as the strongest, so a small error could make them change places.", "The Born charges, as means over directions and each element's atoms, are 2.45 for Mg, 2.62 for Mn and −2.48 for Se.", "The remaining notes are on the crystal's structure and ground state.", "Without a U, the gap in r²SCAN of a compound with moments on an open d shell can be several times too narrow."]}, "run_times": {"this_property": ["r²SCAN finite-difference Γ-point phonons with their ground state (24 atoms, 32 k-points, spin-polarised): 12 min on 16 vCPUs (AMD EPYC).", "r²SCAN single point with Berry-phase polarisation, 37 runs (24 atoms, 75 k-points, spin-polarised): 28 to 84 s each on 16 vCPUs (AMD EPYC), summing to 40 min.", "HSE06 single point (24 atoms, 12 k-points, spin-polarised): 80 s on 16 vCPUs (AMD EPYC).", "HSE06 DFPT permittivity and Born charges with their ground state (24 atoms, 12 k-points, spin-polarised): 45 min on 32 vCPUs (AMD EPYC).", "PBEsol+U single point, 2 runs (24 atoms, spin-polarised): 9 s (24 k-points) and 25 s (90 k-points) on 16 vCPUs (AMD EPYC).", "PBEsol+U single point with band energies, 3 runs (24 atoms, 90 k-points, spin-polarised): from 39 s (bands at 30 k-points) to 61 s (bands at 68 k-points) on 16 vCPUs (AMD EPYC), summing to 2.6 min.", "PBEsol+U DFPT permittivity and Born charges with their ground state (24 atoms, 12 k-points, spin-polarised): 3.0 min on 16 vCPUs (AMD EPYC).", "PBEsol+U DFPT permittivity and Born charges with their ground state (24 atoms, 32 k-points, further k-points of its own for the field's response, spin-polarised): 4.5 min on 16 vCPUs (AMD EPYC).", "Together these used 41 vCPU-hours."]}}